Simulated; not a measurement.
{"formula": "SrCoZnGa2", "space_group": "P4/mmm", "property": "magnetic moments under pressure", "method": {"name": "r²SCAN, from cells of slightly less and more volume with the shape and atoms relaxed, at 0 K", "program": "dft", "known_error": "In our tests of r²SCAN on three strongly magnetic metals, the net moment's fall with pressure was within 12% of the measured one in two of them, but three times too small in YFe₂, and in 29 crystals whose d ln m/d ln V was 1 or more, another meta-GGA found no magnetic order in half, and typically differed by a factor of two in the rest."}, "notes": ["The remaining notes are on the crystal's structure and ground state.", "r²SCAN puts the magnetic metals Cr, Fe and Co too low in energy beside many of their compounds, so one that has been made can seem unstable, most of all where that element is among its competing phases.", "r²SCAN can give a metal moments that are too large, or that the real one lacks, and can choose the wrong order."], "structure": {"cell": {"a": 4.58, "c": 4.697}, "sites": [["Sr", "1a", 0, 0, 0], ["Co", "1d", 0.5, 0.5, 0.5], ["Zn", "1c", 0.5, 0.5, 0], ["Ga", "2e", 0, 0.5, 0.5]], "relaxed_in": "r²SCAN", "starting_structure": "a calculated one from the Alexandria database"}, "values": {"log_moment_slope_with_log_volume": 0.8, "hydrostatic_bulk_modulus_GPa": 72.9}, "ground_state": {"method": "r²SCAN", "program": "dft", "energy_above_hull_meV_per_atom": 106, "magnetic_order": "ferromagnetic"}, "notes_on_the_results": {"notes": ["With 2% less and more volume (steps of 0.02 in ln V), and the shape and atoms relaxed, in the same magnetic order, the pressure changes by +1.53 and −1.39 GPa, which is a bulk modulus of 72.9 GPa. Each 1% of volume changes a by 0.32% and c by 0.36%.", "The integral of the spin density's size, which is 0.30 μB per atom, changes by −1.57% when squeezed and by +1.62% when stretched, so d ln m/d ln V is 0.80. The net moment changes by −0.003 and +0.003 μB per formula unit."]}, "run_times": {"this_property": ["r²SCAN relaxation in a fixed cell, 5 runs (5 atoms, 864 k-points, spin-polarised, 1 step): 9 to 12 s each on 16 vCPUs, summing to 52 s."]}}